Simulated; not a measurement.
{"formula": "C4H8AgNO4S2", "space_group": "P2_1/c", "property": "electric field gradients and quadrupole couplings", "method": {"name": "r²SCAN+rVV10", "program": "dft", "known_error": "In our tests on 74 crystals, 83 quadrupole couplings of various elements lay typically 10% from the measured ones, and within 25% four times in five, though small ones can be far off."}, "notes": ["The gradients are for atoms at rest. Vzz is the tensor's principal value of largest size. A coupling is the size of eQVzz/h, for the isotope's tabulated quadrupole moment Q (Stone, IAEA, INDC(NDS)-0833, 2021). A site's number counts its element's sites in the structure's order.", "Our tests had no ²H, and no ¹⁴N in a molecule. Where water or a CH₃, NH₃ or NH₄ group turns, a measured coupling is an average, and can be far smaller.", "The remaining notes are on the crystal's structure and ground state.", "r²SCAN+rVV10 puts Cu's and Ag's filled d levels too high, so such a compound's gap is typically 0.6 to 1.1 eV too narrow, and can close."], "caution": "Some of these results are doubtful; see the notes after them.", "structure": {"cell": {"a": 9.29, "b": 6.563, "c": 14.472, "beta": 114.2}, "sites": [["Ag", "4e", 0.2029, 0.218, 0.3322], ["C", "4e", 0.1517, 0.7314, 0.4134], ["C", "4e", 0.2362, 0.7217, 0.2507], ["C", "4e", 0.3238, 0.6731, 0.4526], ["C", "4e", 0.3407, 0.6293, 0.7251], ["O", "4e", 0.0737, 0.243, 0.466], ["O", "4e", 0.1993, 0.1736, 0.6266], ["O", "4e", 0.3225, 0.1637, 0.5273], ["O", "4e", 0.4315, 0.5014, 0.8064], ["N", "4e", 0.197, 0.1938, 0.5406], ["H", "4e", 0.0762, 0.5985, 0.403], ["H", "4e", 0.1271, 0.6617, 0.9626], ["H", "4e", 0.1679, 0.6302, 0.1841], ["H", "4e", 0.2643, 0.5305, 0.6637], ["H", "4e", 0.3555, 0.5642, 0.5149], ["H", "4e", 0.4014, 0.6945, 0.9765], ["H", "4e", 0.4158, 0.7193, 0.6987], ["H", "4e", 0.4811, 0.0785, 0.6431], ["S", "4e", 0.0983, 0.6448, 0.7915], ["S", "4e", 0.3526, 0.544, 0.3504]], "relaxed_in": "r²SCAN+rVV10", "starting_structure": "a measured one from the Crystallography Open Database"}, "values": {"sites": {"Ag": {"Vzz_1e21_V_per_m2": -10.9, "asymmetry": 0.54}, "C1": {"Vzz_1e21_V_per_m2": 3.13, "asymmetry": 0.39}, "C2": {"Vzz_1e21_V_per_m2": 3.27, "asymmetry": 0.94}, "C3": {"Vzz_1e21_V_per_m2": 2.74, "asymmetry": 0.46}, "C4": {"Vzz_1e21_V_per_m2": 3.33, "asymmetry": 0.62}, "O1": {"Vzz_1e21_V_per_m2": 21.3, "asymmetry": 0.85, "isotope": "17O", "quadrupole_coupling_size_MHz": 13.2, "highest_NQR_line_MHz": 3.58}, "O2": {"Vzz_1e21_V_per_m2": 21.3, "asymmetry": 0.96, "isotope": "17O", "quadrupole_coupling_size_MHz": 13.2, "highest_NQR_line_MHz": 3.51}, "O3": {"Vzz_1e21_V_per_m2": 21.7, "asymmetry": 0.63, "isotope": "17O", "quadrupole_coupling_size_MHz": 13.5, "highest_NQR_line_MHz": 3.78}, "O4": {"Vzz_1e21_V_per_m2": 15.9, "asymmetry": 0.98, "isotope": "17O", "quadrupole_coupling_size_MHz": 9.81, "highest_NQR_line_MHz": 2.6}, "N": {"Vzz_1e21_V_per_m2": 0.41, "asymmetry": 0.72, "Vzz_axis": "towards a neighbouring O", "isotope": "14N", "quadrupole_coupling_size_MHz": 0.203, "highest_NQR_line_MHz": 0.189}, "H1": {"Vzz_1e21_V_per_m2": 2.7, "asymmetry": 0.04, "isotope": "2H", "quadrupole_coupling_size_MHz": 0.186, "highest_NQR_line_MHz": 0.142}, "H2": {"Vzz_1e21_V_per_m2": 2.79, "asymmetry": 0.04, "isotope": "2H", "quadrupole_coupling_size_MHz": 0.193, "highest_NQR_line_MHz": 0.146}, "H3": {"Vzz_1e21_V_per_m2": 2.61, "asymmetry": 0.01, "isotope": "2H", "quadrupole_coupling_size_MHz": 0.18, "highest_NQR_line_MHz": 0.136}, "H4": {"Vzz_1e21_V_per_m2": 2.66, "asymmetry": 0.05, "isotope": "2H", "quadrupole_coupling_size_MHz": 0.184, "highest_NQR_line_MHz": 0.14}, "H5": {"Vzz_1e21_V_per_m2": 2.69, "asymmetry": 0.03, "isotope": "2H", "quadrupole_coupling_size_MHz": 0.186, "highest_NQR_line_MHz": 0.141}, "H6": {"Vzz_1e21_V_per_m2": 2.7, "asymmetry": 0.02, "isotope": "2H", "quadrupole_coupling_size_MHz": 0.187, "highest_NQR_line_MHz": 0.141}, "H7": {"Vzz_1e21_V_per_m2": 2.54, "asymmetry": 0.06, "isotope": "2H", "quadrupole_coupling_size_MHz": 0.175, "highest_NQR_line_MHz": 0.134}, "H8": {"Vzz_1e21_V_per_m2": 3.37, "asymmetry": 0.15, "isotope": "2H", "quadrupole_coupling_size_MHz": 0.233, "highest_NQR_line_MHz": 0.183}, "S1": {"Vzz_1e21_V_per_m2": -21.0, "asymmetry": 0.75, "isotope": "33S", "quadrupole_coupling_size_MHz": 35.2, "highest_NQR_line_MHz": 19.2}, "S2": {"Vzz_1e21_V_per_m2": -22.9, "asymmetry": 0.67, "isotope": "33S", "quadrupole_coupling_size_MHz": 38.4, "highest_NQR_line_MHz": 20.6}}}, "ground_state": {"method": "r²SCAN+rVV10", "program": "dft", "energy_above_hull_meV_per_atom": 403, "magnetic_order": "none"}, "notes_on_the_results": {"notes": ["By Löwdin's projections, N's p orbital along the axis of Vzz holds 0.98 electrons, and the two across it 1.07 each on average. These counts move charge from anions to cations, so they compare only between sites with like neighbours, and to about 0.03 electron. In our tests an imbalance of under 0.2 electron followed the gradient poorly.", "Where the asymmetry is near 1, Vzz's sign and axis say little.", "The remaining notes are on the crystal's structure and ground state.", "Its volume ends 6% smaller than in the measured structure from which it began. The calculation leaves out thermal and zero-point expansion."]}, "run_times": {"this_property": ["r²SCAN+rVV10 single point with electric field gradients (80 atoms, 50 k-points): 28 s on 16 vCPUs (AMD EPYC).", "r²SCAN+rVV10 single point (80 atoms, 50 k-points): 31 s on 16 vCPUs (AMD EPYC).", "Together these used 16 vCPU-minutes."]}}